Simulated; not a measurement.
{"formula": "Rb3CdSn4", "space_group": "Pmmn", "property": "relaxed structure and formation energy", "method": {"name": "r²SCAN", "program": "dft", "known_error": "On alloys and other crystals with few anions or none in our tests, it missed measured formation enthalpies by 0.05 eV per atom and volumes by 1.5% on average. Its competing phases and elements may have used any of our builds. Put on one zero, their energies agreed within 0.13 meV per atom in nine of ten, but about one magnetic run in fifty ended in another state."}, "notes": ["A learned potential took the relaxation's first steps, and DFT finished it. No distortion of lower symmetry was looked for, except any that an order of spins or orbitals brings, so the crystal may be unstable against one.", "The values with spin–orbit coupling rest on a further run, with no atom moved. All the others leave it out.", "The hull is built from a list of measured and predicted phases of these elements, in the same method. Most of those were relaxed by a learned potential and then loosely by DFT, which in a few left the potential's cell as it was.", "The states at the Fermi level are averaged over about 0.1 eV.", "A label such as Rb1 counts that element's sites, in the structure's order.", "The formation energy is relative to bcc Rb, hcp Cd and grey Sn.", "Our list of phases has no other structure of this formula, so none was compared.", "r²SCAN puts grey tin, the reference for Sn, about 0.1 eV per atom too far below white tin, the metal (against the real difference in Mehl et al., arXiv:2010.07168). So a metal's formation energy can be about 0.1 eV too high for each Sn atom, as our fit to measured intermetallics also finds, with a wide scatter. That changes its energy above the hull only where elemental Sn is a competing phase."], "structure": {"origin_choice": 2, "cell": {"a": 7.25, "b": 13.621, "c": 6.59}, "sites": [["Rb", "2a", 0.25, 0.25, 0.0564], ["Rb", "4e", 0.25, 0.0086, 0.6783], ["Cd", "2b", 0.25, 0.75, 0.7985], ["Sn", "4e", 0.25, 0.6373, 0.1837], ["Sn", "4f", 0.5006, 0.25, 0.5487]], "relaxed_in": "r²SCAN", "before_relaxation": {"source": "a guess, made by putting other elements into another crystal's structure, and relaxing or resizing it with learned potentials", "space_group": "Pmmn", "origin_choice": 2, "cell": {"a": 7.183, "b": 13.521, "c": 6.711}, "sites": [["Rb", "2a", 0.25, 0.25, 0.0508], ["Rb", "4e", 0.25, 0.0103, 0.665], ["Cd", "2b", 0.25, 0.75, 0.8074], ["Sn", "4e", 0.25, 0.6306, 0.1739], ["Sn", "4f", 0.5202, 0.25, 0.5492]]}}, "values": {"formation_energy_eV_per_atom": -0.282, "energy_above_hull_meV_per_atom": 19, "cohesive_energy_eV_per_atom": 2.33, "band_gap_eV": 0.0, "states_at_fermi_level_per_eV_per_atom": 0.3, "unenhanced_sommerfeld_coefficient_mJ_per_K2_per_mol_of_atoms": 0.7, "density_g_per_cm3": 4.31, "volume_Å3_per_atom": 40.68, "magnetic_order": "none", "formation_energy_with_spin_orbit_eV_per_atom": -0.282, "band_gap_with_spin_orbit_eV": 0.0, "states_at_fermi_level_with_spin_orbit_per_eV_per_atom": 0.3, "dimensions_of_bonding": 3, "is_polar": false, "nearest_neighbours_Å": {"Cd–Sn": 2.92, "Sn–Sn": 2.96, "Rb–Cd": 3.61, "Rb–Sn": 3.72}, "neighbours": {"Rb1": "8 Sn (2 at 3.72, 2 at 3.81 and 4 at 4.24 Å), 2 Cd at 3.75 Å and 2 Rb at 4.13 Å", "Rb2": "1 Cd at 3.61 Å, 8 Sn at 3.82 to 4.23 Å and 3 Rb (1 at 4.13 and 2 at 4.33 Å)", "Cd": "4 Sn (2 at 2.92 and 2 at 2.97 Å) and 4 Rb (2 at 3.61 and 2 at 3.75 Å)", "Sn1": "3 Sn (2 at 2.96 and 1 at 3.07 Å), 1 Cd at 2.97 Å and 6 Rb at 3.82 to 4.24 Å", "Sn2": "1 Cd at 2.92 Å, 4 Sn (2 at 2.96, 1 at 3.62 and 1 at 3.63 Å) and 6 Rb at 3.72 to 4.23 Å"}, "lowest_mixture_of_other_formulas": [{"formula": "RbSn", "space_group": "I4_1/acd", "share_of_atoms": 0.603, "formation_energy_eV_per_atom": -0.374, "structure_is_from": "the Materials Project"}, {"formula": "RbCd2Sn2", "space_group": "I4/mmm", "share_of_atoms": 0.28, "formation_energy_eV_per_atom": -0.193, "structure_is_from": "OQMD"}, {"formula": "Rb4Cd3Sn20", "space_group": "Pm-3n", "share_of_atoms": 0.116, "formation_energy_eV_per_atom": -0.182, "structure_is_by_analogy": true}], "energy_above_that_mixture_meV_per_atom": 19}, "notes_on_the_results": {"notes": ["No moments survive from a start with parallel spins.", "Its electrons could fill whole bands, but these overlap the next by at least 1.45 eV."]}, "run_times": {"relaxation_and_ground_state": ["The learned potential PET-MAD, first guess at the structure, which DFT may not use (16 atoms): 11 s on 4 vCPUs (AMD EPYC).", "r²SCAN single point, 2 runs (16 atoms): 23 s (48 k-points, light settings) and 2.0 min (18 k-points, spin-polarised) on 4 vCPUs (Intel Xeon).", "r²SCAN single point (16 atoms, 48 k-points, spin-polarised, light settings): 12 s on 16 vCPUs (Intel Xeon).", "r²SCAN relaxation, 2 runs (16 atoms): 32 s (144 k-points, 2 steps) and 88 s (64 k-points, 12 steps) on 16 vCPUs (Intel Xeon).", "r²SCAN single point with band energies (16 atoms, 72 k-points, bands at 102 k-points): 38 s on 16 vCPUs (Intel Xeon).", "r²SCAN single point with density of states (16 atoms, 32 k-points, 256-point k-mesh for the density of states): 23 s on 16 vCPUs (Intel Xeon).", "r²SCAN+SOC single point with density of states (16 atoms, 32 k-points, 256-point k-mesh for the density of states): 77 s on 16 vCPUs (Intel Xeon).", "Together these used 82 vCPU-minutes."]}}